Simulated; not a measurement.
{"formula": "YTiSbO6", "space_group": "P312", "property": "infrared spectrum", "method": {"name": "r²SCAN, from the harmonic vibrations at Γ and the Born charges", "program": "dft", "known_error": "In our tests of r²SCAN on 200 measured infrared and Raman lines of 41 crystals, half of the frequencies were within 1.6% and nine in ten within 7%, soft ones worst, but no intensity was compared with a measurement."}, "notes": ["By symmetry, the optical modes are 3A1, seen in Raman spectra alone; 5A2, seen in infrared spectra alone; and 8E, seen in both Raman and infrared spectra.", "Only a few kinds of bond are examined in naming a mode's motion, so it may also stretch others.", "The lines are at their harmonic, transverse frequencies. Stability away from Γ wasn't calculated. Intensities are areas, averaged over directions and for a mole of the formula as it's written. A relative one has the largest as 100, and is null where symmetry forbids the line. Brackets give the direction of the field that is absorbed. Only the main shares of the kinetic energy are given.", "The values leave out spin–orbit coupling.", "The remaining notes are on the crystal's structure and ground state.", "In a wide-gap oxide of Ti, V, Nb, Ta, Mo or W, the gap in r²SCAN is typically 0 to 15% below the measured edge of absorption, by our tests."], "caution": "Some of these results are doubtful; see the notes after them.", "structure": {"cell": {"a": 5.17, "c": 4.86}, "sites": [["Y", "1a", 0, 0, 0], ["Ti", "1d", "1/3", "2/3", 0.5], ["Sb", "1f", "2/3", "1/3", 0.5], ["O", "6l", 0.002, 0.3625, 0.2784]], "relaxed_in": "r²SCAN", "starting_structure": "a calculated one, made by putting other elements into a structure from the Materials Project or the Crystallography Open Database and relaxing it with the learned potential PET-OMat"}, "values": {"infrared_active_lines": 13, "strongest_line_cm-1": 294, "its_intensity_km_per_mol": 2765, "total_intensity_km_per_mol": 9882, "highest_polar_longitudinal_frequency_cm-1": 731, "lines": [{"frequency_cm-1": 112, "symmetry": "A2 (∥ c)", "relative_intensity": 5, "raman_active": false, "kinetic_energy": "Sb 44%, Ti 41%"}, {"frequency_cm-1": 172, "symmetry": "A2 (∥ c)", "relative_intensity": 10, "raman_active": false, "kinetic_energy": "Y 45%, O 44%"}, {"frequency_cm-1": 175, "symmetry": "E (⊥ c)", "relative_intensity": 23, "raman_active": true, "kinetic_energy": "Y 74%"}, {"frequency_cm-1": 253, "symmetry": "E (⊥ c)", "relative_intensity": 2, "raman_active": true, "kinetic_energy": "O 93%"}, {"frequency_cm-1": 294, "symmetry": "E (⊥ c)", "relative_intensity": 100, "raman_active": true, "kinetic_energy": "O 73%"}, {"frequency_cm-1": 295, "symmetry": "A2 (∥ c)", "relative_intensity": 6, "raman_active": false, "kinetic_energy": "O 71%, Y 15%"}, {"frequency_cm-1": 358, "symmetry": "E (⊥ c)", "relative_intensity": 13, "raman_active": true, "kinetic_energy": "Ti 59%, Sb 22%, O 18%"}, {"frequency_cm-1": 371, "symmetry": "A1", "relative_intensity": null, "raman_active": true, "kinetic_energy": "O 100%"}, {"frequency_cm-1": 422, "symmetry": "E (⊥ c)", "relative_intensity": 91, "raman_active": true, "kinetic_energy": "O 91%", "motion": "stretches Ti–O"}, {"frequency_cm-1": 476, "symmetry": "A2 (∥ c)", "relative_intensity": 39, "raman_active": false, "kinetic_energy": "O 70%, Ti 21%", "motion": "stretches Ti–O"}, {"frequency_cm-1": 484, "symmetry": "E (⊥ c)", "relative_intensity": 19, "raman_active": true, "kinetic_energy": "O 96%", "motion": "stretches Ti–O"}, {"frequency_cm-1": 528, "symmetry": "E (⊥ c)", "relative_intensity": 20, "raman_active": true, "kinetic_energy": "O 96%", "motion": "stretches Sb–O"}, {"frequency_cm-1": 570, "symmetry": "A2 (∥ c)", "relative_intensity": 25, "raman_active": false, "kinetic_energy": "O 85%", "motion": "stretches Sb–O"}, {"frequency_cm-1": 643, "symmetry": "E (⊥ c)", "relative_intensity": 5, "raman_active": true, "kinetic_energy": "O 94%", "motion": "stretches Sb–O"}, {"frequency_cm-1": 655, "symmetry": "A1", "relative_intensity": null, "raman_active": true, "kinetic_energy": "O 100%", "motion": "stretches Ti–O and Sb–O"}, {"frequency_cm-1": 689, "symmetry": "A1", "relative_intensity": null, "raman_active": true, "kinetic_energy": "O 100%", "motion": "stretches Sb–O"}]}, "ground_state": {"method": "r²SCAN", "program": "dft", "energy_above_hull_meV_per_atom": 20, "magnetic_order": "none"}, "notes_on_the_results": {"notes": ["The second strongest line, at 422 cm⁻¹, is 91% as strong as the strongest, so a small error could make them change places.", "The Born charges, as means over directions and each element's atoms, are 4.36 for Y, 5.19 for Ti, 4.64 for Sb and −2.36 for O. A line's dipole needn't follow from the mean Born charges, since their principal values run from 3.80 to 5.88 for Ti, from 3.07 to 5.43 for Sb and from −3.38 to −1.22 for O."]}, "run_times": {"this_property": ["r²SCAN DFPT Γ-point phonons, permittivity and Born charges with their ground state (9 atoms, 96 k-points, further k-points of its own for the field's response): 23 s on 16 vCPUs (Intel Xeon)."]}}